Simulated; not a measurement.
{"formula": "La3NiCu3", "space_group": "Imm2", "property": "relaxed structure and formation energy", "method": {"name": "r²SCAN", "program": "dft", "known_error": "On alloys and other crystals with few anions or none in our tests, it missed measured formation enthalpies by 0.05 eV per atom and volumes by 1.5% on average. Its competing phases and elements may have used any of our builds. Put on one zero, their energies agreed within 0.13 meV per atom in nine of ten, but about one magnetic run in fifty ended in another state."}, "notes": ["A learned potential took the relaxation's first steps, and DFT finished it. No distortion of lower symmetry was looked for, except any that an order of spins or orbitals brings, so the crystal may be unstable against one.", "The hull is built from a list of measured and predicted phases of these elements, in the same method. Most of those were relaxed by a learned potential and then loosely by DFT, which in a few left the potential's cell as it was.", "In our tests the cohesive energies of 22 transition metals missed by 0.4 eV per atom on average, and a compound carries its elements' errors in proportion.", "The states at the Fermi level are averaged over about 0.1 eV.", "A label such as La1 counts that element's sites, in the structure's order.", "The formation energy is relative to double hcp La, ferromagnetic fcc Ni and fcc Cu."], "structure": {"cell": {"a": 3.902, "b": 4.398, "c": 18.711}, "sites": [["La", "2a", 0, 0, 0], ["La", "2a", 0, 0, 0.3549], ["La", "2b", 0, 0.5, 0.1706], ["Ni", "2b", 0, 0.5, 0.6063], ["Cu", "2a", 0, 0, 0.5406], ["Cu", "2a", 0, 0, 0.8067], ["Cu", "2b", 0, 0.5, 0.7354]], "relaxed_in": "r²SCAN", "before_relaxation": {"source": "a guess, made by putting other elements into a known structure and scaling its cell", "space_group": "Imm2", "cell": {"a": 3.914, "b": 4.366, "c": 19.112}, "sites": [["La", "2a", 0, 0, 0], ["La", "2a", 0, 0, 0.3619], ["La", "2b", 0, 0.5, 0.1784], ["Ni", "2b", 0, 0.5, 0.6149], ["Cu", "2a", 0, 0, 0.5373], ["Cu", "2a", 0, 0, 0.8142], ["Cu", "2b", 0, 0.5, 0.7475]]}}, "values": {"formation_energy_eV_per_atom": -0.192, "energy_above_hull_meV_per_atom": 16, "cohesive_energy_eV_per_atom": 4.21, "band_gap_eV": 0.0, "states_at_fermi_level_per_eV_per_atom": 0.79, "unenhanced_sommerfeld_coefficient_mJ_per_K2_per_mol_of_atoms": 1.86, "density_g_per_cm3": 6.89, "volume_Å3_per_atom": 22.93, "magnetic_order": "none", "dimensions_of_bonding": 3, "is_polar": true, "nearest_neighbours_Å": {"Ni–Cu": 2.42, "Cu–Cu": 2.57, "La–Ni": 2.79, "La–Cu": 2.97}, "neighbours": {"La1": "2 Ni at 2.79 Å, 5 Cu (4 at 3.04 and 1 at 3.62 Å) and 8 La (2 at 3.88, 2 at 3.90 and 4 at 4.00 Å)", "La2": "7 Cu (2 at 2.97, 4 at 3.07 and 1 at 3.47 Å) and 8 La (2 at 3.90, 4 at 4.00 and 2 at 4.09 Å)", "La3": "8 Cu (2 at 3.12, 4 at 3.18 and 2 at 3.21 Å), 4 Ni at 3.18 Å and 4 La (2 at 3.88 and 2 at 3.90 Å)", "Ni": "3 Cu (1 at 2.42 and 2 at 2.52 Å) and 6 La (2 at 2.79 and 4 at 3.18 Å)", "Cu1": "2 Ni at 2.52 Å (122° apart) and 7 La (4 at 3.04, 2 at 3.12 and 1 at 3.47 Å)", "Cu2": "2 Cu at 2.57 Å (118° apart) and 7 La (4 at 3.07, 2 at 3.21 and 1 at 3.62 Å)", "Cu3": "1 Ni at 2.42 Å, 2 Cu at 2.57 Å and 6 La (2 at 2.97 and 4 at 3.18 Å)"}, "shortest_distances_of_other_pairs_Å": {"Ni–Ni": 3.9}, "lowest_mixture_of_other_formulas": [{"formula": "LaCu2", "space_group": "P6/mmm", "share_of_atoms": 0.643, "formation_energy_eV_per_atom": -0.195, "structure_is_from": "the Materials Project"}, {"formula": "LaNi", "space_group": "Cmcm", "share_of_atoms": 0.179, "formation_energy_eV_per_atom": -0.264, "structure_is_from": "the Materials Project"}, {"formula": "La7Ni3", "space_group": "P6_3mc", "share_of_atoms": 0.179, "formation_energy_eV_per_atom": -0.2, "structure_is_from": "the Materials Project"}], "energy_above_that_mixture_meV_per_atom": 16}, "notes_on_the_results": {"notes": ["Another structure of this formula, one from Alexandria in space group C2/m, lies 4 meV per atom below the crystal, which counts as a tie, and has nearly the same volume.", "No lower state came from starting with parallel or opposed spins. The first, coarse run had moments, which died in the relaxation."]}, "run_times": {"relaxation_and_ground_state": ["The learned potential PET-OMat, first guess at the structure, which DFT may not use (7 atoms): 12 s on 4 vCPUs (Intel Xeon).", "r²SCAN single point, 9 runs: from 24 s (7 atoms, 192 k-points, light settings) to 3.1 min (14 atoms, 96 k-points, spin-polarised, light settings) on 4 vCPUs (Intel Xeon), summing to 9.6 min.", "r²SCAN single point, 3 runs (14 atoms, 100 k-points, spin-polarised, light settings): 16 to 25 s each on 16 vCPUs (AMD EPYC), summing to 60 s.", "r²SCAN relaxation, 2 runs (7 atoms, 240 k-points, spin-polarised): 36 s (8 steps) and 68 s (6 steps) on 16 vCPUs.", "r²SCAN single point with band energies (7 atoms, 320 k-points, bands at 229 k-points): 9 s on 16 vCPUs (AMD EPYC).", "Together these used 85 vCPU-minutes."]}}